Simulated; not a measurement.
{"series": "The ions of HfBr(NMe2)ₙ, in the gas", "what_changes": "the number of NMe2 ligands, n", "about": "These values are gathered from the members' own records, and the series may have further members that aren't given here. A pair of members is compared in the methods that have both. The methods disagree on it if two put it in opposite orders, each by more than any stated margin, and it's otherwise too close to tell if one is within that margin. Signs are counted likewise. A percentage is null where the mean size is within the margin. Agreement between methods doesn't show that they're right.", "quantities": [{"quantity": "the vertical ionisation energy, in eV", "methods_and_checks": ["Single points in PySCF, in a triple-zeta basis with diffuse functions (quadruple zeta for CCSD(T)), on ωB97X-D3(BJ) structures, with a shared spin–orbit shift and, unless the value is vertical, zero-point energy. A member may never have been made. The check that follows covers only the members that are marked as within it. On 24 measured vertical ionisation energies of transition metals' compounds (d⁰ and d¹⁰ halides and oxides, metallocenes and two carbonyls), ωB97M-V is off by a mean of 0.22 eV (2.3%), which passes the limit of 5% that was set beforehand, as do its trends."], "members": [{"member": "HfBr", "note": "The spin–orbit shift, which is only rough for a transition metal's ions, is 0.11 eV for this value. In ωB97M-V, HfBr⁺ at the neutral's structure is a mixture of spins (⟨S²⟩ is 0.47, against 0.00 for a pure singlet), and no energy is corrected for that. Its own record has more doubts.", "ωB97M-V": 7.06, "PBE0-D3(BJ)": 6.96, "r²SCAN-D4": 6.86, "B2GP-PLYP-D3(BJ)": 6.99, "CCSD(T)": 7.11}, {"member": "HfBr(NMe2)", "ωB97M-V": 6.91, "PBE0-D3(BJ)": 6.69, "r²SCAN-D4": 6.71, "B2GP-PLYP-D3(BJ)": 6.72, "CCSD(T)": 6.93}, {"member": "HfBr(NMe2)2", "ωB97M-V": 6.14, "PBE0-D3(BJ)": 6.14, "r²SCAN-D4": 6.2, "B2GP-PLYP-D3(BJ)": 6.05}, {"member": "HfBr(NMe2)3", "ωB97M-V": 8.18, "PBE0-D3(BJ)": 7.84, "r²SCAN-D4": 7.52, "B2GP-PLYP-D3(BJ)": 8.15}], "agreement": {"margin": 0.05, "all methods": {"on_each_member's_sign": {"agree": 4, "disagree": 0}, "on_each_pair's_order": {"agree": 6, "disagree": 0}}, "PBE0-D3(BJ) against ωB97M-V": {"on_each_member's_sign": {"agree": 4, "disagree": 0}, "on_each_pair's_order": {"agree": 6, "disagree": 0}, "mean_difference": -0.165, "mean_absolute_difference_as_percent_of_the_mean_size": 2.3, "mean_absolute_difference_in_changes_between_members_as_percent_of_their_mean_size": 18.2}, "r²SCAN-D4 against ωB97M-V": {"on_each_member's_sign": {"agree": 4, "disagree": 0}, "on_each_pair's_order": {"agree": 6, "disagree": 0}, "mean_difference": -0.25, "mean_absolute_difference_as_percent_of_the_mean_size": 4.0, "mean_absolute_difference_in_changes_between_members_as_percent_of_their_mean_size": 34.4}, "B2GP-PLYP-D3(BJ) against ωB97M-V": {"on_each_member's_sign": {"agree": 4, "disagree": 0}, "on_each_pair's_order": {"agree": 6, "disagree": 0}, "mean_difference": -0.095, "mean_absolute_difference_as_percent_of_the_mean_size": 1.3, "mean_absolute_difference_in_changes_between_members_as_percent_of_their_mean_size": 8.0}, "CCSD(T) against ωB97M-V": {"on_each_member's_sign": {"agree": 2, "disagree": 0}, "on_each_pair's_order": {"agree": 1, "disagree": 0}, "mean_difference": 0.035, "mean_absolute_difference_as_percent_of_the_mean_size": 0.5, "mean_absolute_difference_in_changes_between_members_as_percent_of_their_mean_size": 20.0}}}, {"quantity": "the adiabatic ionisation energy, in eV", "methods_and_checks": ["Single points in PySCF, in a triple-zeta basis with diffuse functions (quadruple zeta for CCSD(T)), on ωB97X-D3(BJ) structures, with a shared spin–orbit shift and, unless the value is vertical, zero-point energy. A member may never have been made. Each ion has the lowest form that any start reached. Other isomers weren't searched for, and may lie lower. The check that follows covers only the members that are marked as within it. On 23 measured adiabatic ionisation energies of transition metals' compounds (small oxides, carbonyls, Cp compounds and three monofluorides), ωB97M-V is off by a mean of 0.22 eV (2.9%), which passes the limit of 5% that was set beforehand, as do its trends."], "members": [{"member": "HfBr", "note": "The spin–orbit shift, which is only rough for a transition metal's ions, is 0.12 eV for this value. In the reference determinant of B2GP-PLYP-D3(BJ), HfBr is a mixture of spins (⟨S²⟩ is 0.94, against 0.75 for a pure doublet), which makes B2GP-PLYP-D3(BJ) less sure. Its own record has more doubts.", "ωB97M-V": 6.93, "PBE0-D3(BJ)": 6.84, "r²SCAN-D4": 6.75, "B2GP-PLYP-D3(BJ)": 6.88, "CCSD(T)": 7.01}, {"member": "HfBr(NMe2)", "ωB97M-V": 6.62, "PBE0-D3(BJ)": 6.38, "r²SCAN-D4": 6.32, "B2GP-PLYP-D3(BJ)": 6.44, "CCSD(T)": 6.68}, {"member": "HfBr(NMe2)2", "ωB97M-V": 5.96, "PBE0-D3(BJ)": 5.95, "r²SCAN-D4": 5.97, "B2GP-PLYP-D3(BJ)": 5.88}, {"member": "HfBr(NMe2)3", "ωB97M-V": 7.5, "PBE0-D3(BJ)": 7.28, "r²SCAN-D4": 7.15, "B2GP-PLYP-D3(BJ)": 7.45}], "agreement": {"margin": 0.05, "all methods": {"on_each_member's_sign": {"agree": 4, "disagree": 0}, "on_each_pair's_order": {"agree": 6, "disagree": 0}}, "PBE0-D3(BJ) against ωB97M-V": {"on_each_member's_sign": {"agree": 4, "disagree": 0}, "on_each_pair's_order": {"agree": 6, "disagree": 0}, "mean_difference": -0.14, "mean_absolute_difference_as_percent_of_the_mean_size": 2.1, "mean_absolute_difference_in_changes_between_members_as_percent_of_their_mean_size": 16.6}, "r²SCAN-D4 against ωB97M-V": {"on_each_member's_sign": {"agree": 4, "disagree": 0}, "on_each_pair's_order": {"agree": 6, "disagree": 0}, "mean_difference": -0.205, "mean_absolute_difference_as_percent_of_the_mean_size": 3.1, "mean_absolute_difference_in_changes_between_members_as_percent_of_their_mean_size": 24.3}, "B2GP-PLYP-D3(BJ) against ωB97M-V": {"on_each_member's_sign": {"agree": 4, "disagree": 0}, "on_each_pair's_order": {"agree": 6, "disagree": 0}, "mean_difference": -0.09, "mean_absolute_difference_as_percent_of_the_mean_size": 1.3, "mean_absolute_difference_in_changes_between_members_as_percent_of_their_mean_size": 8.5}, "CCSD(T) against ωB97M-V": {"on_each_member's_sign": {"agree": 2, "disagree": 0}, "on_each_pair's_order": {"agree": 1, "disagree": 0}, "mean_difference": 0.07, "mean_absolute_difference_as_percent_of_the_mean_size": 1.0, "mean_absolute_difference_in_changes_between_members_as_percent_of_their_mean_size": 6.5}}}, {"quantity": "the adiabatic electron affinity, in eV", "methods_and_checks": ["Single points in PySCF, in a triple-zeta basis with diffuse functions (quadruple zeta for CCSD(T)), on ωB97X-D3(BJ) structures, with a shared spin–orbit shift and, unless the value is vertical, zero-point energy. A member may never have been made. Each ion has the lowest form that any start reached. Other isomers weren't searched for, and may lie lower. The check that follows covers only the members that are marked as within it. On 36 measured adiabatic electron affinities of transition metals' compounds (mostly oxides and carbonyls, with only two halides), ωB97M-V is off by a mean of 0.20 eV (9.8%), which passes the limit of 12% that was set beforehand, as do its trends."], "members": [{"member": "HfBr", "note": "In the reference determinant of B2GP-PLYP-D3(BJ), HfBr is a mixture of spins (⟨S²⟩ is 0.94, against 0.75 for a pure doublet), which makes B2GP-PLYP-D3(BJ) less sure.", "ωB97M-V": 0.55, "PBE0-D3(BJ)": 0.71, "r²SCAN-D4": 0.79, "B2GP-PLYP-D3(BJ)": 0.58, "CCSD(T)": 0.59}, {"member": "HfBr(NMe2)", "ωB97M-V": 0.65, "PBE0-D3(BJ)": 0.67, "r²SCAN-D4": 0.66, "B2GP-PLYP-D3(BJ)": 0.65, "CCSD(T)": 0.64}, {"member": "HfBr(NMe2)2", "ωB97M-V": 0.5, "PBE0-D3(BJ)": 0.39, "r²SCAN-D4": 0.33, "B2GP-PLYP-D3(BJ)": 0.51}, {"member": "HfBr(NMe2)3", "note": "In ωB97M-V the anion lies above the neutral and a free electron, so it's at best metastable.", "ωB97M-V": -0.36, "PBE0-D3(BJ)": -0.32, "r²SCAN-D4": -0.27, "B2GP-PLYP-D3(BJ)": -0.44}], "agreement": {"margin": 0.05, "all methods": {"on_each_member's_sign": {"agree": 4, "disagree": 0}, "on_each_pair's_order": {"agree": 4, "disagree": 1, "too_close_to_tell": 1}}, "PBE0-D3(BJ) against ωB97M-V": {"on_each_member's_sign": {"agree": 4, "disagree": 0}, "on_each_pair's_order": {"agree": 4, "disagree": 0, "too_close_to_tell": 2}, "mean_difference": 0.0275, "mean_absolute_difference_as_percent_of_the_mean_size": 16.0, "mean_absolute_difference_in_changes_between_members_as_percent_of_their_mean_size": 26.9}, "r²SCAN-D4 against ωB97M-V": {"on_each_member's_sign": {"agree": 4, "disagree": 0}, "on_each_pair's_order": {"agree": 4, "disagree": 1, "too_close_to_tell": 1}, "mean_difference": 0.0425, "mean_absolute_difference_as_percent_of_the_mean_size": 24.8, "mean_absolute_difference_in_changes_between_members_as_percent_of_their_mean_size": 42.5}, "B2GP-PLYP-D3(BJ) against ωB97M-V": {"on_each_member's_sign": {"agree": 4, "disagree": 0}, "on_each_pair's_order": {"agree": 5, "disagree": 0, "too_close_to_tell": 1}, "mean_difference": -0.01, "mean_absolute_difference_as_percent_of_the_mean_size": 5.8, "mean_absolute_difference_in_changes_between_members_as_percent_of_their_mean_size": 11.0}, "CCSD(T) against ωB97M-V": {"on_each_member's_sign": {"agree": 2, "disagree": 0}, "on_each_pair's_order": {"agree": 0, "disagree": 0, "too_close_to_tell": 1}, "mean_difference": 0.015, "mean_absolute_difference_as_percent_of_the_mean_size": 4.2, "mean_absolute_difference_in_changes_between_members_as_percent_of_their_mean_size": 50.0}}}, {"quantity": "the peak of the total cross section for ionisation by electrons, in Å²", "methods_and_checks": ["The binary-encounter-Bethe (BEB) model, on PySCF's Hartree–Fock orbitals with its threshold moved to DFT's ionisation energy, or on G₀W₀'s levels from ωB97X-D3(BJ). Both have core potentials beyond Ne. On 1 measured peak cross section of a transition metal's compound, BEB on Hartree–Fock's levels is off by 0.30 Å² (2.0%), but that is too few to judge."], "members": [{"member": "HfBr", "note": "In the reference determinant of B2GP-PLYP-D3(BJ), HfBr is a mixture of spins (⟨S²⟩ is 0.94, against 0.75 for a pure doublet), which makes B2GP-PLYP-D3(BJ) less sure.", "BEB on Hartree–Fock's levels": 10.4, "BEB on G₀W₀'s levels": 11.1}, {"member": "HfBr(NMe2)", "BEB on Hartree–Fock's levels": 16.7, "BEB on G₀W₀'s levels": 18.7}, {"member": "HfBr(NMe2)2", "BEB on Hartree–Fock's levels": 23.8, "BEB on G₀W₀'s levels": 27.0}, {"member": "HfBr(NMe2)3", "BEB on Hartree–Fock's levels": 31.7, "BEB on G₀W₀'s levels": 35.3}], "agreement": {"BEB on G₀W₀'s levels against BEB on Hartree–Fock's levels": {"on_each_member's_sign": {"agree": 4, "disagree": 0}, "on_each_pair's_order": {"agree": 6, "disagree": 0}, "mean_difference": 2.37, "mean_absolute_difference_as_percent_of_the_mean_size": 11.5, "mean_absolute_difference_in_changes_between_members_as_percent_of_their_mean_size": 13.9}}}, {"quantity": "the mean static electronic polarisability, in Å³", "methods_and_checks": ["ωB97M-V without its VV10 term, in PySCF, with all electrons in x2c-TZVPPall and diffuse functions. The polarisability is the electronic part alone, from the dipole in small static fields. The check that follows covers only the members that are marked as within it. On 16 measured polarisabilities (of hydrides, halides, three metallocenes and OsO4), ωB97M-V is off by a mean of 0.31 Å³ (3.6%), which passes the limit of 6% that was set beforehand, as do its trends."], "members": [{"member": "HfBr", "note": "In the reference determinant of B2GP-PLYP-D3(BJ), HfBr is a mixture of spins (⟨S²⟩ is 0.94, against 0.75 for a pure doublet), which makes B2GP-PLYP-D3(BJ) less sure.", "ωB97M-V": 15.1}, {"member": "HfBr(NMe2)", "ωB97M-V": 18.5}, {"member": "HfBr(NMe2)2", "ωB97M-V": 21.3}, {"member": "HfBr(NMe2)3", "ωB97M-V": 25.1}]}]}